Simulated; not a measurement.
{"fragment": "RhO", "formula": "RhO", "face": "Rh(111)", "about": "Part of a network of reactions for the thermal atomic layer deposition of Rh on itself. The slab was cut from the crystal at rev-vdW-DF2's lattice (a = 3.811 Å), and is 6.6 Å thick, with its lowest 50% of atoms held. In rev-vdW-DF2's tests of this slab with Cl, CO and an adatom, a finer k-mesh than the energies' moved an energy of adsorption by up to 0.01 eV (0.6%), a wider cell (where the site was the same) by 0.04 eV (2.1%), and more held layers by 0.06 eV (3.0%), where the percentages are of those energies' mean size. The clean slab has no moment in rev-vdW-DF2, but r²SCAN+rVV10 has a magnetic state that is 3 meV an atom lower, which isn't used.", "method": "Plane-wave PAW DFT. rev-vdW-DF2 made the structures and vibrations, from starts that learned potentials proposed, and r²SCAN+rVV10, optB88-vdW and RPBE are single points on those structures. optB88-vdW is close kin to rev-vdW-DF2, so their agreement shows little, and RPBE has no dispersion, so it binds large fragments too weakly. A star marks what is adsorbed. Each fragment is alone in its cell on a clean face, where a film that grows is crowded and rough. Energies are electronic, with no zero-point energy unless they say so. The slab is Rh64, with its lowest 32 atoms held, in a cell of 1.01 nm² by 22.5 Å, with a dipole correction. Its k-mesh is 2×2 shifted for structures and 3×3 shifted for energies, which are extrapolated from a Gaussian smearing of 0.2 eV. Each energy had a search for lower electronic states. rev-vdW-DF2's also tested for a magnet, and the other methods have spin only where it found one. Free molecules and solids were relaxed in rev-vdW-DF2 too, in cells and meshes of their own, and each method has one cutoff for them and the slab. Atoms count as bonded within 1.22 times the sum of their covalent radii plus 0.1 Å, and hollows of different stacking aren't told apart. Wavenumbers are with the slab held still, so by the reduced mass the stretch of a bond to one of its atoms is too low, by up to about half where that atom is much the lighter.", "search": "The learned potential PET-MAD relaxed 40 starts, which were made by docking it at random sites. It then tried 16 changes to the lowest. Another learned potential relaxed 48 more starts. DFT relaxed 5 of the proposed structures.", "known_errors": ["Against 9 binding energies of H, O and small molecules on Ru, Rh and Ir, derived from measurements, the mean absolute error was 0.33 eV (29% of the mean size) in rev-vdW-DF2, 0.49 (43%) in r²SCAN+rVV10, 0.33 (29%) in optB88-vdW and 0.29 (25%) in RPBE. In rev-vdW-DF2, all of them were too strong. RPBE's error is mostly that of NH₃ and two alkanes, which it binds too weakly or not at all. In rev-vdW-DF2, 7 differences between them of over 0.2 eV (0.61 on average) were 25% off, and 100% had the right sign. So rev-vdW-DF2 missed our pass mark (0.2 eV and 25%, with differences under 50% off and 85% right in sign). Trends between faces are barely tested. No measured case had a halogen, a precursor or a large ligand, or was on Mo or a compound.", "In all 26 whole reactions that were checked against tabulated enthalpies (of metal halides, carbonyls and RuO₄), all four methods put the way from the gaseous precursor to the film too far uphill, by a mean 1.6 to 1.9 eV a molecule (47% to 57% of the mean size). Their spread doesn't show this error, and how it's shared among the steps is unknown.", "A random 75 early fragments were searched again, about three times as hard and from another seed. In rev-vdW-DF2 that found a state over 0.1 eV lower (3% of a mean formation energy) in 6 of them, by at most 0.8 eV. The larger ones among them had had about 50 to 65 starts on PET-MAD, where later ones have 112."], "formation_energy_eV": {"reaction": "Rh(solid) + H2O(g) → RhO* + H2(g)", "rev-vdW-DF2": 2.04, "r²SCAN+rVV10": 2.07, "optB88-vdW": 1.91, "RPBE": 2.26, "range": "0.35 eV, 17% of their mean size (0.16 eV without RPBE)", "signs": "agree"}, "in_rev-vdW-DF2": {"bonded": "Rh to 3 Rh; O to 2 Rh", "bonds_to_the_slab_Å": {"Rh1–Rh(s)": [2.44, 2.57, 2.64], "O2–Rh(s)": [1.99, 2.06]}, "own_bonds_Å": {"Rh1–O2": 1.97}, "bader_charge_e": -0.46, "bader_charges_e": {"Rh1": 0.29, "O2": -0.75}, "work_function_eV": {"clean": 5.43, "with_it": 5.1}, "d_band_centre_of_the_bonded_atoms_when_clean_eV": -1.77, "largest_move_of_a_slab_atom_Å": 0.13, "wavenumbers_cm-1": "80 104 171 265 383 457", "poses_and_their_eV_above_it_on_the_structures_mesh": [["Rh to 3 Rh; O to 2 Rh", 0.0], ["Rh to 3 Rh", 0.02], ["Rh to 3 Rh; O to 2 Rh", 0.04], ["Rh to 4 Rh; O to 1 Rh", 0.08], ["Rh to 3 Rh; O to 3 Rh", 0.27]], "structure_Å": "Rh1 0.00 0.00 1.99; O2 1.93 -0.02 1.60; Rh(s) -1.44 1.05 0.05; Rh(s) -0.14 -1.38 -0.02; Rh(s) 1.31 1.10 0.08; Rh(s) 2.59 -1.29 0.13"}, "run_times": ["a search for a fragment's poses with the learned potential PET-MAD (66 atoms): 96 s on 16 vCPUs (AMD EPYC).", "relaxations with a learned potential, and not DFT (66 atoms): 4 s on one shared H100.", "rev-vdW-DF2 relaxation of a slab, 6 runs (64 to 66 atoms): 27 to 91 s each on 16 vCPUs (AMD EPYC).", "rev-vdW-DF2 single point on a slab, with a search for lower electronic states, 4 runs (64 to 66 atoms): 21 to 254 s each on 16 vCPUs (AMD EPYC).", "r²SCAN+rVV10 single point on a slab, with a search for lower electronic states, 2 runs (64 to 66 atoms): 103 to 123 s each on 16 vCPUs (AMD EPYC).", "optB88-vdW single point on a slab, with a search for lower electronic states, 2 runs (64 to 66 atoms): 31 to 43 s each on 16 vCPUs (AMD EPYC).", "RPBE single point on a slab, with a search for lower electronic states, 2 runs (64 to 66 atoms): 26 to 28 s each on 16 vCPUs (AMD EPYC).", "rev-vdW-DF2 force constants of an adsorbate by finite differences in the DFT code (66 atoms): 128 s on 16 vCPUs (AMD EPYC)."]}